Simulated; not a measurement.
{"material": "amorphous B₆₀C₁₇N₁₅H₈ at 2.468 g/cm³", "nominal_atomic_percent": {"B": 60.0, "C": 17.0, "H": 8.0, "N": 15.0}, "how_its_cells_were_made": "Learned potentials (NEPs) cooled 6 melts of about 106 atoms (starting temperature 3700 to 4000 K) at 8.4 to 130 K/ps, at the stated density. Of several coolings of each, the amorphous one of lowest energy was annealed by the learned potential PET-MAD. The amorphous ones were 6 from NEP89. VASP, in r²SCAN+rVV10 without spin, then relaxed each glass's atoms at 0 K. Springs hindered gas molecules from forming while it was hot. The density is an input. So fast a quench leaves far more dangling bonds than a real film has, and the composition may really crystallise or unmix.", "cell": "Number 2 of 6. One cell's values scatter about the glass's.", "atoms_in_the_cell": {"B": 63, "C": 18, "H": 9, "N": 16}, "structure": {"method": "A learned potential's quench, last relaxed in r²SCAN+rVV10 by our DFT code.", "cubic_cell_side_angstrom": 9.128, "positions_angstrom": {"B": [[1.73, 0.67, 8.73], [1.73, 4.95, 3.07], [5.29, 3.56, 1.32], [4.88, 6.48, 5.72], [2.84, 7.09, 7.04], [1.01, 8.6, 2.6], [8.39, 5.93, 2.65], [8.9, 7.18, 1.5], [6.31, 4.71, 0.42], [2.29, 0.59, 4.36], [5.4, 4.08, 4.91], [7.79, 3.26, 3.59], [0.61, 4.42, 7.07], [4.11, 4.58, 2.06], [4.58, 5.83, 3.28], [7.05, 1.47, 5.04], [4.78, 3.27, 6.38], [6.49, 7.7, 1.34], [5.35, 3.51, 8.72], [3.85, 2.89, 1.87], [3.69, 7.85, 8.3], [4.15, 8.49, 2.78], [6.54, 8.53, 6.0], [4.75, 9.09, 7.84], [5.69, 5.31, 2.03], [2.09, 8.34, 8.0], [0.11, 8.13, 4.71], [1.93, 0.84, 7.12], [1.95, 5.03, 0.29], [0.73, 2.98, 8.03], [8.26, 0.52, 1.41], [3.89, 9.03, 5.54], [6.59, 1.97, 2.35], [2.67, 1.13, 0.92], [8.57, 0.84, 7.1], [3.29, 2.45, 5.7], [8.93, 5.46, 1.03], [2.5, 8.44, 0.55], [5.79, 4.52, 7.14], [7.85, 4.12, 5.62], [8.11, 0.05, 5.3], [8.09, 3.16, 1.28], [5.75, 6.36, 0.64], [3.14, 4.86, 5.2], [2.7, 3.79, 2.58], [2.25, 2.63, 1.33], [4.9, 6.55, 8.3], [6.93, 5.39, 3.2], [8.28, 4.13, 8.01], [2.6, 6.64, 2.1], [4.57, 1.65, 3.7], [2.62, 7.18, 4.37], [0.7, 5.57, 5.12], [2.18, 4.1, 7.69], [6.4, 1.89, 8.84], [1.86, 5.83, 7.77], [8.85, 7.43, 6.78], [4.97, 0.56, 1.26], [0.91, 2.07, 2.44], [5.68, 1.66, 6.04], [6.27, 2.71, 7.37], [0.93, 6.56, 0.16], [7.41, 6.32, 4.73]], "C": [[2.7, 1.01, 5.84], [4.69, 2.61, 4.87], [1.73, 3.51, 0.1], [7.42, 1.82, 0.97], [2.76, 5.24, 1.62], [7.91, 4.46, 0.37], [8.97, 3.4, 2.6], [0.65, 1.45, 7.89], [0.96, 7.18, 7.75], [6.91, 4.41, 4.47], [0.27, 4.19, 5.56], [5.04, 1.92, 2.18], [6.16, 7.25, 5.11], [8.85, 6.7, 5.35], [7.83, 8.59, 6.92], [1.53, 8.35, 4.07], [3.12, 3.8, 6.41], [1.5, 7.54, 1.47]], "H": [[0.58, 3.47, 0.2], [6.36, 9.05, 8.9], [8.91, 5.24, 7.58], [5.79, 7.66, 4.18], [1.76, 1.66, 3.64], [0.07, 1.94, 5.36], [4.16, 3.56, 8.62], [6.25, 8.99, 2.9], [0.89, 3.4, 5.14]], "N": [[5.14, 0.24, 6.42], [5.63, 8.59, 2.2], [3.64, 7.08, 3.1], [0.31, 4.83, 2.54], [0.32, 0.7, 2.2], [5.21, 5.89, 7.09], [3.52, 0.06, 1.45], [8.38, 1.51, 5.77], [2.05, 5.69, 4.5], [7.85, 8.22, 1.23], [5.56, 0.59, 8.94], [3.96, 0.33, 3.95], [7.24, 3.91, 6.96], [3.5, 7.46, 5.67], [7.18, 1.96, 3.64], [4.47, 5.25, 4.68]]}}, "density": {"method": "It's an input.", "g_per_cm3": 2.47}, "pressure": {"method": "The static pressure at that density, in r²SCAN+rVV10 by our DFT code.", "known_error": "It was within 1.5 GPa of VASP's in 19 films. It depends on the quench, and isn't a prediction of a deposited film's stress.", "gpa": 1.3}, "thermal_conductivity": {"method": "Calculated by the harmonic theory of Allen and Feldman, in r²SCAN+rVV10 without spin, by our plane-wave PAW DFT code. That relaxed the cell's atoms again at its volume, to 0.003 eV/Å, and found its force constants by perturbation theory, at 500 eV and the k-point (¼, ¼, ¼). They were interpolated to 4×4×4 wavevectors. The long-ranged forces of the Born charges are left out in this cell, and the levels there are smeared by 0.05 eV. A mode's diffusivity sums its couplings to the others by the heat flux, and we gave that sum's delta function a Gaussian's standard deviation of 2.3 meV, which is four spacings of the lower half of the modes. The modes have Bose–Einstein statistics, and the structure is frozen at every temperature. Anharmonicity, the long free paths of sound waves, any electrons' heat and a film's interfaces are left out.", "known_error": "It failed its check, and can read far too low. For 17 films of silicon nitride, silicon and carbon at room temperature, it gave a median 0.7 of the measured value, and 0.4 to 1.0 for eight in ten. It told them apart no better than one constant does. Hydrogenated silicon came out at a third of the measured value, and a bulk diamond-like carbon at under a tenth. Three carbon films read 0.8 to 1.5 at room temperature, and 0.4 to 0.9 at 100 K.", "cautions": ["Some of these results are doubtful; see the notes after them."], "at_300_k_w_per_m_k": 1.75, "along_x_y_and_z_at_300_k_w_per_m_k": [1.78, 1.83, 1.63], "by_temperature_w_per_m_k": {"100 K": 0.469, "150 K": 0.853, "200 K": 1.21, "250 K": 1.51, "300 K": 1.75, "400 K": 2.09, "500 K": 2.3, "600 K": 2.44}, "notes_on_the_results": {"cautions": ["In this cell, halving or doubling the Gaussian changes the value at 300 K by 11%.", "In this cell, halving or doubling the Gaussian changes the value at 100 K by 32%.", "Its response to a field was very uneven, or off by over 10% by the program's estimate, so it was run again without the field."]}}, "run_times": ["r²SCAN+rVV10 relaxation, perturbation theory with a field and Allen–Feldman sums in our DFT code (106 atoms): 411 s on 16 vCPUs (AMD EPYC).", "r²SCAN+rVV10 relaxation, perturbation theory and Allen–Feldman sums in our DFT code (106 atoms): 302 s on 16 vCPUs (AMD EPYC)."]}